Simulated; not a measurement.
{"formula": "Ca3Ag4Zn2", "space_group": "C2/m", "property": "orbital make-up of the electronic states", "method": {"name": "r²SCAN, with Löwdin's projections of the states", "program": "our DFT code", "known_error": "In our tests on 61 crystals, our DFT code and VASP agreed within 0.05 eV on a centre and 1 point on a share nine times in ten, but another choice of orbitals often changes a share by 10 to 60% of itself, and typically moves a centre by 0.1 eV, or by 0.3 for an early metal's d and 0.7 for a metal's p."}, "notes": ["Our DFT code projects the states on free atoms' orbitals, made orthogonal by Löwdin's method, and our own script averages over energy, so counts and shares are approximate.", "A shell's centre is the mean energy of the middle 80% of its filled states, over all its element's atoms, and its marks are the means around their 10% and 90% points. Its count includes its share of the bonds, so a formally empty shell has one too.", "In our tests against measurement (in arXiv:1505.05245 and arXiv:2007.11150), r²SCAN put the d states of Zn and Cd 1.6 to 3.2 eV too high.", "Energies are from the Fermi level, and states are counted down to −12 eV, or −17 for Zn 3d. A shell may have gaps between its marks, so its centre is a mean and needn't be a level. Weight in a distant band can pull a mark far out, and the centre too.", "Densities of states are of both spins, and are converged to about 5%, except beside narrow peaks and in dips. Those at the Fermi level are averaged over about 0.1 eV, so beside a steep edge they take in its tail.", "The empty d shell of Ca is projected on for the shares, and not for the counts.", "The d shell of Ca is wide enough to take in part of the neighbours' states, so its weight at the Fermi level can be too high."], "caution": "Some of these results are doubtful; see the notes after them.", "values": {"filled_shells": {"Ag 4d": {"electrons_per_atom": 9.9, "centre_eV": -5.11, "lower_mark_eV": -5.9, "upper_mark_eV": -4.4}, "Zn 3d": {"electrons_per_atom": 10.0, "centre_eV": -7.48, "lower_mark_eV": -7.6, "upper_mark_eV": -7.1}}, "states_at_the_fermi_level_per_eV_per_atom": 0.48, "mean_states_per_eV_per_atom_in_ranges_from_the_fermi_level": {"−1.5 to 0 eV": 0.35, "−0.3 to 0 eV": 0.43, "0 to 0.3 eV": 0.55, "0 to 1.5 eV": 0.55}, "shares_at_the_fermi_level_percent": {"Ca 3d": 32, "Ag 4d": 3, "the rest": 65}, "states_at_the_fermi_level_per_eV_per_atom_of_its_element": {"Ca 3d": 0.46, "Ag 4d": 0.029, "Zn 3d": 0.005}}, "structure": {"cell": {"a": 10.808, "b": 4.629, "c": 8.78, "beta": 111.64}, "sites": [["Ca", "2a", 0, 0, 0], ["Ca", "4i", 0.3575, 0, 0.313], ["Ag", "4i", 0.0908, 0, 0.416], ["Ag", "4i", 0.2765, 0, 0.9293], ["Zn", "4i", 0.3436, 0, 0.6738]], "relaxed_in": "r²SCAN", "starting_structure": "a calculated one from the Alexandria database"}, "ground_state": {"method": "r²SCAN", "program": "our DFT code", "energy_above_hull_meV_per_atom": 21, "magnetic_order": "none"}, "notes_on_the_results": {"notes": ["Within 1.5 eV of the Fermi level the density of states, per eV and atom and averaged over about 0.1 eV, is highest (0.60) at +0.65 eV. Within 1.5 eV of the Fermi level it is lowest (0.29) at −1.15 eV.", "The rest of the states lies in shells that aren't named, such as most elements' outer s, or in no orbital, as between the atoms. At the Fermi level it is so large that the named shells are a poor description. Most metals' empty p shells aren't projected on, so their neighbours' counts and shares take in part of that weight."]}, "run_times": {"this_property": ["Our DFT code, r²SCAN single point with density of states, 2 runs (9 atoms, 9×9×9 k-mesh, 17×17×17 k-mesh for the density of states): 97 s to 1.7 min each on 16 vCPUs (AMD EPYC).", "Of these, the runs added for the analysis of the shells (methods run: r²SCAN) used 27 vCPU-minutes.", "Of these, the runs added for the analysis of the Fermi level (methods run: r²SCAN) used 26 vCPU-minutes.", "A calculation may also rest on runs that weren't added for it."]}}